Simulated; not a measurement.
{"formula": "MnFeIrSi", "space_group": "F-43m", "property": "magnetic ground state among collinear orders", "method": {"name": "r²SCAN", "program": "dft", "known_error": "On metals of V to Ni other than oxides and halides in our tests, it told rightly whether a magnet has a net moment or is an antiferromagnet in 82 of 96, made strong magnets' net moments 14% too large on average, and gave moments to 13 of 22 that have no magnetic order. Its competing phases and elements may have used any of our builds. Put on one zero, their energies agreed within 0.13 meV per atom in nine of ten, but about one magnetic run in fifty ended in another state."}, "notes": ["The moments are spins alone, and a site's is that within a sphere whose radius is about 0.4 of its atom's shortest bond.", "The values with spin–orbit coupling rest on a further run, with no atom moved and the spins started along c. All the others leave it out.", "r²SCAN puts the magnetic metals Cr, Fe and Co too low in energy beside many of their compounds, so one that has been made can seem unstable, most of all where that element is among its competing phases.", "Plain r²SCAN's moments in the antiferromagnetic metals that we tested were about right where the measured ones are large, but 1 to 2 μB too high where those are about 2 μB or less. Plain r²SCAN also gives moments, small or large, to many metals that have no magnetic order."], "caution": "Some of these results are doubtful; see the notes after them.", "structure": {"cell": {"a": 5.826}, "sites": [["Mn", "4a", 0, 0, 0], ["Fe", "4c", 0.25, 0.25, 0.25], ["Ir", "4d", 0.75, 0.75, 0.75], ["Si", "4b", 0.5, 0.5, 0.5]], "relaxed_in": "r²SCAN", "starting_structure": "a calculated one from the Open Quantum Materials Database"}, "values": {"magnetic_order": "antiferromagnetic", "kind_of_order_is_decided_in_this_method": true, "net_moment_μB_per_formula_unit": 0.0, "site_moments_μB": {"Mn": [3.34, -3.34], "Fe": [1.62, -1.62], "Ir": [0.1, -0.1]}, "with_spin_orbit": {"sizes_of_spin_moments_μB": {"Mn": 3.33, "Fe": 1.63}}, "without_it_on_the_same_k_points": {"sizes_of_spin_moments_μB": {"Mn": 3.34, "Fe": 1.61}}, "list_of_orders": [{"order": "the ground state's order (spins opposed in 1/4 of the Fe–Mn pairs at 2.51 Å, half of the Mn–Mn pairs at 4.10 Å, half of the Fe–Fe pairs at 4.10 Å and 3/4 of the Fe–Mn pairs at 4.80 Å)", "energy_meV_per_magnetic_atom": -29}, {"order": "parallel spins (1.0 μB on Fe)", "energy_meV_per_magnetic_atom": 0}, {"order": "spins opposed in 1/4 of the Fe–Mn pairs at 2.51 Å, half of the Mn–Mn pairs at 4.10 Å, none of the Fe–Fe pairs at 4.10 Å and 1/4 of the Fe–Mn pairs at 4.80 Å", "energy_meV_per_magnetic_atom": 2.6}, {"order": "Fe opposed to Mn (spins opposed in all of the Fe–Mn pairs at 2.51 Å, none of the Mn–Mn pairs at 4.10 Å, none of the Fe–Fe pairs at 4.10 Å and all of the Fe–Mn pairs at 4.80 Å) (2.1 μB on Fe)", "energy_meV_per_magnetic_atom": 189}]}, "ground_state": {"method": "r²SCAN", "program": "dft", "energy_above_hull_meV_per_atom": 128}, "notes_on_the_results": {"notes": ["By their coarse meshes of k-points, the list's energies can be several meV off.", "Spins are opposed in 1/4 of the Fe–Mn pairs at 2.52 Å.", "This is the lowest state found from 15 collinear starts. The list's distances and energies, per Mn or Fe atom, are from rougher runs with fewer k-points, on the structure relaxed from parallel spins. With the two compared states relaxed and with the full k-points, this state lies 44 meV per Mn or Fe atom below parallel spins. The list leaves out further states, from +8.0 up.", "In its magnetic order, a distortion strains the crystal by up to 0.7% and shifts atoms by up to 0.04 Å, which is averaged out in the structure that is given."]}}